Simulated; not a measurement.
{"formula": "GeB4O7", "space_group": "Pmn2_1", "property": "piezoelectric response", "method": {"name": "r²SCAN, from the Berry phases and stresses of strained cells, the Born charges and the vibrations at Γ, at 0 K", "program": "dft", "known_error": "In our tests of r²SCAN on three crystals like wurtzite, d₃₃ was 2 to 20% from the measured one, and a soft crystal's coefficients, or those whose electrons' and atoms' parts largely cancel, can be much further off."}, "notes": ["The coefficients are the independent ones of one domain, in Voigt's notation, with x along a and y in the plane of a and b. e is for a held strain, and d for a free crystal. Both change sign in the inverted crystal.", "The remaining notes are on the crystal's structure and ground state.", "The gap in r²SCAN is typically 20 to 30% too narrow, by our tests."], "caution": "Some of these results are doubtful; see the notes after them.", "values": {"largest_longitudinal_e_C_per_m2": 1.05, "largest_longitudinal_d_pC_per_N": 4.1, "largest_shear_d_pC_per_N": 7.9, "size_of_hydrostatic_d_pC_per_N": 4.0, "largest_longitudinal_g_mV_m_per_N": 40.4, "largest_thickness_coupling_k2_percent": 3.8, "largest_shear_thickness_coupling_k2_percent": 5.4, "largest_clamped_film_e31f_C_per_m2": 0.87, "largest_harvesting_figure_GPa": 10.2, "e_C_per_m2": {"e15": 0.38, "e24": 0.81, "e31": 0.46, "e32": 0.9, "e33": 0.36}, "d_pC_per_N": {"d15": 3.2, "d24": 7.9, "d31": 0.9, "d32": 2.4, "d33": 0.8}, "elastic_constants_GPa": {"C11": 308, "C12": 69.2, "C13": 30.1, "C22": 344, "C23": 28.6, "C33": 346, "C44": 103, "C55": 119, "C66": 130}}, "structure": {"cell": {"a": 10.705, "b": 4.404, "c": 4.212}, "sites": [["Ge", "2a", 0, 0.1745, 0], ["B", "4b", 0.1227, 0.6724, 0.3801], ["B", "4b", 0.2496, 0.8264, 0.8468], ["O", "2a", 0, 0.7861, 0.2727], ["O", "4b", 0.135, 0.3509, 0.2941], ["O", "4b", 0.1413, 0.7128, 0.7086], ["O", "4b", 0.2215, 0.8655, 0.2027]], "relaxed_in": "r²SCAN", "starting_structure": "a calculated one from the Alexandria database"}, "ground_state": {"method": "r²SCAN", "program": "dft", "energy_above_hull_meV_per_atom": 33, "magnetic_order": "none"}, "notes_on_the_results": {"notes": ["The longitudinal e is largest in size along (x, y, z) = (0.00, 0.78, 0.62), at +1.05 C/m². Of that, −0.03 comes from the electrons with the atoms held, and +1.08 from the atoms' shifts, to which the vibration at 202 cm⁻¹ (65% Ge and 26% O, by kinetic energy) gives +0.59.", "A plate's most nearly longitudinal thickness vibration has a coupling k² of up to 3.8%, with the plate's normal along (x, y, z) = (0.00, 0.74, 0.67). Along it, the static permittivity with the cell held is 10.7, and the stiffness against stretching is 290 GPa. A shear thickness vibration's k² is up to 5.4%, with the normal along b. Its motion is along (x, y, z) = (0.00, 0.00, 1.00), with an e of 0.81 C/m² in size and a stiffness at zero field of 103 GPa. The static permittivity along that normal is 12.6.", "In a film that its substrate holds in the plane, the transverse coefficient e₃₁,f, which is the charge on its faces for a stretch in the plane, is up to 0.87 C/m² in size, with the film's normal along c. With that normal, e₃₁,f is +0.87 C/m² for a stretch along (x, y, z) = (0.00, 1.00, 0.00), against +0.43 for one across that. Of the +0.87, +0.32 comes from the electrons with the atoms held, and +0.55 from the atoms' shifts, to which the vibration at 202 cm⁻¹ (65% Ge and 26% O, by kinetic energy) gives +0.75. The harvesting figure e₃₁,f²/ε is up to 10.2 GPa, with the normal along c, where the film's relative permittivity is 8.5.", "In size, the largest longitudinal d is 4.1 pC/N, along (x, y, z) = (0.00, 0.80, 0.60). The largest voltage coefficient g of a plate with electrodes on its faces, which is d over the free crystal's permittivity, both along its normal, is 40.4 mV m/N, along (x, y, z) = (0.00, 0.75, 0.66). The largest shear coefficient of any cut is 7.9 pC/N in size, with the field along b, and the shear in a plane that contains the field. The hydrostatic coefficient, which is the polarisation that an equal pressure on all sides gives, is 4.0 pC/N in size. For a field along the polar axis, in whichever sense gives the larger result, the least of the three principal strain coefficients is 0.8 pC/N. That is no further from zero than its error of 0.8 pC/N, so its sign isn't settled."]}, "run_times": {"this_property": ["r²SCAN DFPT Γ-point phonons, permittivity and Born charges with their ground state (24 atoms, 60 k-points, further k-points of its own for the field's response): 32 s on 16 vCPUs (AMD EPYC).", "r²SCAN single point with Berry-phase polarisation, 7 runs (24 atoms, 108 k-points): 27 to 36 s each on 4 vCPUs (Intel Xeon), summing to 4.0 min.", "Together these used 24 vCPU-minutes."]}}